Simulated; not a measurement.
{"formula": "Sr2RhPdGa4", "space_group": "Amm2", "property": "optical response and colour of a metal", "method": {"name": "r²SCAN", "program": "dft", "known_error": "In our tests on 21 metals, its reflectance near 633 nm missed the measured one by 4 percentage points in the median, but by 19 to 28 in copper, TiN and AuAl₂, and in an earlier test by 38 in VN."}, "notes": ["The spectrum is that of independent particles, without local fields or spin–orbit coupling. The free electrons' damping isn't calculated, but taken as 0.1 eV. The transitions between bands are smeared by 0.1 eV, and their lifetimes, which would smooth peaks and dips, are left out.", "A reflectance is a flat surface's at normal incidence, and the colour is that of its mirror reflection in daylight. They and ε are means over polarisations. The film is free-standing and has that mean ε, and the sunlight is AM1.5G. The sphere is far smaller than the wavelength, and a value for a range is a mean over photon energy. The dip is the lowest clear local minimum from 390 to 750 nm, and its place is only rough.", "The lowest plasmon is taken as the first energy at which ε₁ rises through zero with an ε₂ under 2, or under 5 if that zero is sharp. The strongest peak of energy loss can lie far higher. Over 8 eV ε₁ often grazes zero, so the plasmon can be many eV wide, and another zero could have counted. Its energy hasn't been tested against measurement."], "values": {"unscreened_plasma_energy_of_free_electrons_eV": 4.32, "least_unscreened_plasma_energy_over_polarisations_eV": 3.38, "polarisation_of_plasmon_and_onset": "along b", "lowest_plasmon_eV": 12.68, "interband_onset_eV": null, "reflectance_percent": {"450 nm": 39, "550 nm": 51, "633 nm": 64, "650 nm": 65}, "permittivity_at_633_nm": {"ε1": -7.7, "ε2": 10}, "dip_in_reflectance": {"wavelength_nm": 390, "reflectance_percent": 38}, "interband_ε2": {"0.5 eV": 65, "0.75 eV": 40, "1 eV": 32, "1.25 eV": 25, "1.5 eV": 20, "2 eV": 9.3, "3 eV": 8.1, "5 eV": 4.6}, "plasmonic_quality_−ε1/ε2_at_633_nm": 0.76, "colour_CIELAB": {"L*": 78, "a*": 6, "b*": 14, "C*": 16}, "sunlight_absorbed_by_an_opaque_piece_percent": 38, "daylight_through_a_10_nm_film_percent": 44, "width_of_hyperbolic_range_eV": 0.0, "absorption_of_a_small_sphere_in_water_um2_per_um3": {"400 to 700 nm": 28, "700 to 1350 nm": 5.4}, "mean_interband_ε2_from_800_to_2500_nm": 34}, "structure": {"cell": {"a": 7.337, "b": 4.198, "c": 11.173}, "sites": [["Sr", "2a", 0, 0, 0], ["Sr", "2b", 0.5, 0, 0.1048], ["Rh", "2a", 0, 0, 0.2693], ["Pd", "2b", 0.5, 0, 0.8327], ["Ga", "4c", 0.1872, 0, 0.7256], ["Ga", "4c", 0.3039, 0, 0.3793]], "relaxed_in": "r²SCAN", "starting_structure": "a calculated one from the Open Quantum Materials Database"}, "ground_state": {"method": "r²SCAN", "program": "dft", "energy_above_hull_meV_per_atom": 50, "magnetic_order": "none"}, "notes_on_the_results": {"notes": ["The free electrons' plasma energy is 4.32 eV (4.5 along a, 4.9 along b and 3.4 along c). The plasmon is given for light polarised along b, where the crystal conducts best. That polarisation's ε₁ first rises through zero at 3.19 eV, but with an ε₂ of 8.3 that is too damped to count as a plasmon. The lowest zero that is sharp, or has little loss, is the plasmon at 12.68 eV.", "Up to 8 eV, the mean ε₂ of the transitions between bands has a local peak of 4.9 at 6.6 eV. For light polarised along b, the ε₂ of the transitions between bands is already over 1 at 0.3 eV, the lowest energy that is looked at, so no onset is given. A clear window, in which it stays under 1 just above the plasmon, is looked for only where the plasmon lies under 5 eV.", "At 633 nm, by axis, ε is −9.1 + 9.1i along a, −10 + 7.4i along b and −3.8 + 14i along c. Depending on the polarisation, it reflects 67% along a, 72% along b and 54% along c, a contrast of 18 points.", "The absorption of a small sphere of it in water has no strong, clear peak between 0.5 and 5 eV, but rises to 94 μm² per μm³ by 5 eV. The sphere's plasmon needs ε₁ near −3.5 and a small ε₂.", "From 4.64 eV to 7.47 eV, ε₁ is negative for one polarisation and positive for another, and that is the widest of several such stretches. But to count as hyperbolic it has to be larger in size than ε₂ in both, and no such range is 0.05 eV wide. Within that stretch it comes nearest at 5.94 eV, where ε is −1.0 + 3.7i along a, −0.99 + 4.4i along b and 1.1 + 3.8i along c."]}, "run_times": {"this_property": ["r²SCAN single point with independent-particle optics (8 atoms, 384 k-points, 125 bands, k·p interpolation between the k-points): 3.1 min on 4 vCPUs (AMD EPYC)."]}}